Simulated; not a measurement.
{"formula": "Li2SeO4·H2O", "space_group": "P2_1", "property": "effective masses", "method": {"name": "r²SCAN without spin–orbit coupling or phonons, as the bare bands' conductivity masses, averaged over each edge's carriers at 300 K", "program": "The DFT code and BoltzTraP2 26.3.1", "known_error": "We have no test on bands as narrow as its holes', whose masses depend strongly on the functional, and whose real carriers often hop as small polarons, while in our tests the electrons' masses of 12 semiconductors were 8% off HSE06's."}, "notes": ["A carrier's mass is the harmonic mean over directions.", "The distance to the next band is the least at one k-point, among the states within 0.1 eV of the edge.", "Values are capped at 50 mₑ. A heavier mass is only rough, and the interpolation's noise can make it far too light.", "Coordinates of k are in the reciprocal axes of the conventional cell.", "The remaining notes are on the crystal's structure and ground state.", "The gap in r²SCAN is typically 20 to 30% too narrow, by our tests."], "structure": {"cell": {"a": 5.588, "b": 4.98, "c": 8.411, "beta": 107.28}, "sites": [["Li", "2a", 0.0607, 0, 0.3975], ["Li", "2a", 0.1843, 0.5114, 0.003], ["H", "2a", 0.4574, 0.8762, 0.3215], ["H", "2a", 0.5086, 0.115, 0.4509], ["Se", "2a", 0.2175, 0.012, 0.7924], ["O", "2a", 0.0542, 0.1336, 0.6107], ["O", "2a", 0.109, 0.1399, 0.9379], ["O", "2a", 0.1795, 0.6835, 0.7894], ["O", "2a", 0.4085, 0.9549, 0.4133], ["O", "2a", 0.4884, 0.5957, 0.1738]], "relaxed_in": "r²SCAN", "starting_structure": "a measured one from the Crystallography Open Database"}, "values": {"electron_mass_mₑ": 0.73, "electron_masses_by_direction_mₑ": {"along b": 0.68, "at 21° from a": 0.72, "along [101]": 0.8}, "electron_density_of_states_mass_mₑ": 0.71, "effective_density_of_conduction_states_at_300_K_per_cm3": 1.5e+19, "conduction_bottom_at": "Γ", "distance_to_the_next_conduction_band_eV": 0.96, "hole_mass_mₑ": 23, "hole_masses_by_direction_mₑ": {"at 5° from [101]": 13, "along b": 26, "at 19° from [10−1]": "over 50"}, "hole_density_of_states_mass_mₑ": 25, "effective_density_of_valence_states_at_300_K_per_cm3": 3.1e+21, "valence_top_at": "zone-boundary point k = (0.5, 0, −0.5)", "distance_to_the_next_valence_band_eV": 0.0}, "ground_state": {"method": "r²SCAN", "program": "dft", "energy_above_hull_meV_per_atom": 2, "magnetic_order": "none"}, "notes_on_the_results": {"notes": ["The valence band comes within 0.02 eV of its top at Γ too.", "Holes, whose edge lies at the zone-boundary point k = (0.5, 0, −0.5): 13.2 mₑ at 5° from [101], 26.1 along b and 71 at 19° from [10−1], with a harmonic mean of 23.4. Their band comes within 0.02 eV of that edge at Γ, where the gap counts as direct. Their density-of-states mass, with all bands and valleys, is 24.6 mₑ. At the edge's own wavevector, the next band lies 0.09 eV lower. Among the states within 0.1 eV of the edge, that vertical distance falls to zero."]}, "run_times": {"this_property": ["r²SCAN single point with band energies, 5 runs (20 atoms, 48 k-points): from 12 s (bands at 74 k-points) to 24 s (bands at 320 k-points) on 16 vCPUs (AMD EPYC), summing to 87 s.", "BoltzTraP2, band interpolation and Boltzmann transport (20 atoms, 7 bands, 487 irreducible k-points): 8 s on 4 vCPUs (AMD EPYC).", "Together these used 24 vCPU-minutes."]}}